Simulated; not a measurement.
{"material": "amorphous SiO₂/largely crystalline HfO₂ with an oxide layer of 50% Ba and 50% P", "family": "dipole layers between amorphous silica and largely crystalline hafnia", "design": {"dopant": "P", "codopant": "Ba", "share": 50}, "added_cations_1e14_per_cm2": {"Ba": 3.63, "P": 3.63}, "method": "Learned potentials made this structure. NEP89 quenched the two films, and PET-MAD relaxed them, and then, with every mass set to 25 u, melted the middle of the stack at 5000 K, held it at 3200 K for 4.5 ps, cooled it to 1400 K in 9 ps and then to 100 K, and relaxed it. r²SCAN at 500 eV (PAW, Γ point, dipole correction) then relaxed it for up to 12 steps, towards 0.12 eV/Å. Atoms tagged 0 stayed where the potentials put them, and those tagged 2 moved as one body. The undoped stacks' and crystalline oxides' values were calculated beforehand in the DFT code, with the same PAW files. A threshold shift is the vacuum step of a blank, which is the same stack with a layer of HfO₂, less this stack's. In trials with P alone, no chain of bonds joined the silica to the hafnia in 3 of 16 cells. The shift of such a cell is that of two separate faces with the oxide between them, and not of a bonded gate stack.", "check_against_measurements": "This method missed its check: for six elements, differences between mean shifts were 0.32 V off, where 0.25 was allowed and predicting no change gives 0.44. That supports a large change's direction, and not its size. The other quantities are unchecked. No measured shift was compared for Ba. No measured shift was compared for P.", "limits": "There is no silicon channel, gate metal or fixed charge, and the layer was put at the interface by hand. The potentials have no explicit long-range electrostatics. PET-MAD's energies favour large dipoles more than r²SCAN's do, so it probably exaggerates differences between layers. The slab's free faces can set its gap. The melt's height is fixed by an assumed volume for each oxide, which the added thickness mostly repeats.", "note": "This is one small glass. Its step scatters from glass to glass by 0.6 to 1.2 V, depending on the layer, so only the mean of many is a prediction. A state's shares are as the DFT code divides it among the atoms, and another division would give other shares.", "zero_of_the_shifts": "The blank only adds HfO₂ to HfO₂, which should shift nothing, yet its vacuum step lies 0.26 ± 0.05 V from that of the stack with no layer, for an unknown cause. So the zero of these shifts is unsure by about that much, and those from the blank were mostly more negative than the measured ones.", "threshold_shift_of_all_cells_V": {"mean": -0.84, "standard_error": 0.082, "cells": 128, "mean_from_the_stack_with_no_layer": -0.575}, "r2SCAN": {"vacuum_step_hafnia_less_silica_eV": -0.244, "slab_gap_eV": 4.404, "highest_filled_state_shares": {"O": 0.94, "Si": 0.04, "Hf": 0.0, "P": 0.0, "Ba": 0.02}, "lowest_empty_state_shares": {"O": 0.39, "Si": 0.0, "Hf": 0.61, "P": 0.0, "Ba": 0.0}, "threshold_shift_V": -1.578, "largest_force_left_eV_per_angstrom": 0.261, "dopants": {"Ba": {"effective_coordination_number": 5.2, "oxygen_bond_angstrom": 2.713, "share_of_its_oxygens_on_Si": 0.39, "share_of_its_oxygens_on_Hf": 0.39}, "P": {"effective_coordination_number": 3.93, "oxygen_bond_angstrom": 1.538, "share_of_its_oxygens_on_Si": 0.19, "share_of_its_oxygens_on_Hf": 0.56}}, "Si_O_Si_bridges": 45, "oxygens_on_one_Si": 6, "O_O_bonds": 0}, "structure_from_the_learned_potentials": {"cell_angstrom": [10.5, 10.5, 30.0], "elements": "O O Si O O O O O O Si Si Si Si O O Si O Si O O O Si Si O O Si O O Si O O O O Si O Si Si O O Si O O O O O O O O Si O O O Si O O O O Si Si Si Si O Si Si O O O O O Si O O Hf O O Hf O Hf Hf O O O Hf Hf O O Hf O Hf O Hf O O O Hf O Hf O O O O O Hf O O O O O O O O O O O O O O O O Hf O O Hf Hf O O O Hf O O Hf Hf O O O Hf O O Hf Hf O Hf Hf Hf O O P Ba O P O P O O O Ba Ba P O O O O O O O Ba", "tags": "1100100101001000111011101110101010011110011010010110010101100001001110102121212121212111222222121111122122221112111121111112112222112222122121221111111111111111111111", "positions_angstrom": [[9.408, 2.197, 12.76], [4.465, 8.046, 9.864], [0.344, 5.976, 6.162], [9.718, 9.804, 5.351], [1.354, 2.66, 10.371], [4.152, 6.838, 7.849], [7.251, 0.693, 5.235], [9.064, 4.108, 10.967], [0.529, 8.757, 7.47], [7.947, 9.343, 13.431], [0.458, 9.596, 8.842], [3.5, 6.407, 6.422], [5.933, 5.196, 11.852], [6.832, 5.11, 6.712], [0.654, 3.058, 7.894], [5.507, 4.121, 6.581], [6.814, 10.367, 9.743], [9.783, 8.213, 11.198], [7.903, 5.615, 9.11], [6.113, 8.684, 7.855], [3.857, 2.594, 10.037], [4.654, 3.904, 9.551], [8.512, 5.551, 10.626], [4.323, 5.068, 5.966], [3.237, 9.257, 11.916], [2.055, 8.584, 11.082], [3.119, 3.78, 12.216], [5.189, 3.599, 8.089], [0.392, 2.091, 9.195], [5.562, 2.706, 5.709], [7.389, 5.857, 11.795], [8.28, 10.356, 7.439], [7.095, 10.344, 12.499], [6.818, 10.139, 8.122], [4.544, 0.043, 5.319], [3.8, 0.178, 12.527], [2.721, 2.54, 11.183], [9.676, 6.666, 10.745], [9.752, 9.132, 9.84], [5.759, 1.071, 5.872], [3.595, 9.379, 7.47], [3.713, 5.227, 9.676], [5.859, 4.234, 10.567], [9.48, 6.137, 7.092], [2.609, 1.259, 12.155], [8.721, 3.647, 7.443], [3.735, 7.748, 5.46], [1.832, 9.256, 9.656], [0.486, 8.895, 5.836], [9.494, 1.871, 9.951], [0.695, 8.566, 11.947], [1.92, 6.02, 6.64], [4.563, 8.34, 8.274], [7.276, 2.053, 11.174], [1.916, 9.595, 5.391], [5.464, 4.308, 13.155], [0.292, 7.362, 5.266], [3.882, 6.625, 10.47], [6.571, 0.603, 11.186], [8.717, 0.44, 5.967], [3.476, 9.358, 5.841], [0.119, 4.393, 5.684], [10.071, 3.192, 6.678], [8.856, 2.524, 11.323], [9.642, 1.796, 5.966], [0.574, 0.648, 8.466], [2.412, 7.002, 11.01], [4.99, 0.682, 11.549], [4.821, 6.377, 11.776], [8.234, 5.179, 7.58], [8.721, 10.071, 14.584], [5.866, 0.78, 7.468], [6.639, 5.915, 23.238], [10.093, 5.534, 21.164], [4.89, 7.028, 22.947], [4.422, 9.448, 17.338], [6.638, 4.542, 24.71], [4.769, 3.938, 20.601], [1.392, 3.251, 24.338], [6.344, 8.374, 20.653], [3.141, 4.542, 24.709], [6.675, 0.462, 21.099], [8.39, 8.501, 24.334], [1.454, 8.67, 20.747], [1.393, 9.756, 22.751], [1.601, 6.851, 19.783], [8.257, 4.68, 20.569], [8.216, 8.788, 18.7], [3.139, 5.915, 23.236], [3.14, 9.792, 24.71], [10.14, 0.668, 23.234], [10.14, 4.544, 24.711], [3.14, 2.101, 24.765], [6.64, 7.351, 24.763], [1.926, 7.551, 17.844], [1.392, 4.506, 22.754], [4.887, 6.942, 20.293], [4.694, 2.342, 19.299], [1.724, 9.287, 18.944], [3.376, 5.664, 21.177], [6.778, 2.438, 17.171], [8.388, 4.506, 22.755], [8.39, 3.251, 24.338], [8.319, 5.645, 18.864], [10.14, 2.103, 24.762], [3.139, 7.351, 24.76], [4.89, 1.78, 22.948], [10.14, 7.354, 24.762], [2.57, 3.132, 17.532], [0.108, 7.411, 17.205], [6.009, 9.075, 16.15], [8.388, 9.756, 22.75], [8.635, 0.968, 19.174], [4.288, 7.86, 18.529], [0.767, 4.457, 18.681], [3.565, 8.359, 20.994], [8.39, 7.031, 22.946], [9.964, 8.482, 20.842], [6.488, 5.698, 21.144], [4.94, 9.91, 20.675], [2.71, 3.334, 20.413], [4.86, 5.227, 19.145], [8.789, 7.212, 17.806], [6.64, 0.665, 23.237], [6.804, 3.252, 20.268], [10.007, 0.592, 21.083], [10.139, 9.794, 24.704], [1.391, 8.501, 24.334], [4.89, 9.753, 22.753], [1.392, 1.783, 22.947], [8.274, 9.462, 20.549], [1.435, 4.965, 20.539], [4.891, 4.504, 22.752], [6.641, 2.101, 24.764], [6.641, 9.792, 24.709], [4.89, 8.499, 24.336], [3.338, 0.624, 17.53], [8.39, 1.782, 22.946], [3.14, 0.666, 23.238], [6.608, 1.705, 18.914], [1.39, 7.031, 22.945], [2.736, 1.651, 19.182], [10.139, 5.916, 23.238], [4.891, 3.25, 24.336], [6.856, 8.194, 13.999], [4.032, 2.741, 14.405], [1.467, 4.232, 17.318], [8.497, 1.983, 15.075], [3.335, 5.134, 14.279], [6.468, 7.781, 15.445], [8.699, 8.457, 12.31], [9.867, 1.591, 19.908], [3.19, 0.536, 20.894], [7.691, 7.165, 16.136], [0.546, 3.728, 16.232], [4.929, 4.397, 16.735], [2.126, 1.32, 15.392], [3.935, 3.976, 13.56], [0.642, 1.543, 19.073], [5.362, 6.76, 15.387], [2.845, 8.601, 16.379], [5.587, 10.393, 18.777], [9.58, 3.009, 20.366], [2.261, 5.562, 17.048], [3.882, 10.385, 14.073], [3.24, 7.637, 14.084]]}, "structure_after_r2SCAN": {"cell_angstrom": [10.5, 10.5, 30.0], "elements": "O O Si O O O O O O Si Si Si Si O O Si O Si O O O Si Si O O Si O O Si O O O O Si O Si Si O O Si O O O O O O O O Si O O O Si O O O O Si Si Si Si O Si Si O O O O O Si O O Hf O O Hf O Hf Hf O O O Hf Hf O O Hf O Hf O Hf O O O Hf O Hf O O O O O Hf O O O O O O O O O O O O O O O O Hf O O Hf Hf O O O Hf O O Hf Hf O O O Hf O O Hf Hf O Hf Hf Hf O O P Ba O P O P O O O Ba Ba P O O O O O O O Ba", "tags": "1100100101001000111011101110101010011110011010010110010101100001001110102121212121212111222222121111122122221112111121111112112222112222122121221111111111111111111111", "positions_angstrom": [[9.23, 2.268, 12.803], [4.42, 8.072, 9.861], [0.344, 5.976, 6.162], [9.718, 9.804, 5.351], [1.457, 2.65, 10.339], [4.152, 6.838, 7.849], [7.251, 0.693, 5.235], [9.062, 4.085, 10.864], [0.529, 8.757, 7.47], [7.949, 9.248, 13.315], [0.458, 9.596, 8.842], [3.5, 6.407, 6.422], [5.989, 5.264, 11.809], [6.832, 5.11, 6.712], [0.654, 3.058, 7.894], [5.507, 4.121, 6.581], [6.804, 10.34, 9.736], [9.776, 8.165, 11.127], [7.899, 5.654, 9.088], [6.113, 8.684, 7.855], [3.978, 2.568, 10.084], [4.688, 3.922, 9.562], [8.545, 5.549, 10.586], [4.323, 5.068, 5.966], [3.155, 9.216, 12.09], [2.042, 8.588, 11.132], [3.201, 3.769, 12.217], [5.189, 3.599, 8.089], [0.426, 2.088, 9.214], [5.562, 2.706, 5.709], [7.458, 5.885, 11.768], [8.28, 10.356, 7.439], [7.287, 10.449, 12.451], [6.818, 10.139, 8.122], [4.544, 0.043, 5.319], [3.798, 0.134, 12.647], [2.806, 2.517, 11.194], [9.757, 6.617, 10.671], [9.73, 9.106, 9.792], [5.759, 1.071, 5.872], [3.595, 9.379, 7.47], [3.704, 5.218, 9.693], [5.917, 4.31, 10.518], [9.48, 6.137, 7.092], [2.66, 1.245, 12.165], [8.721, 3.647, 7.443], [3.735, 7.748, 5.46], [1.814, 9.286, 9.711], [0.486, 8.895, 5.836], [9.566, 1.821, 10.033], [0.64, 8.546, 11.943], [1.92, 6.02, 6.64], [4.563, 8.34, 8.274], [7.216, 2.072, 11.073], [1.916, 9.595, 5.391], [5.579, 4.346, 13.107], [0.292, 7.362, 5.266], [3.868, 6.634, 10.479], [6.569, 0.595, 11.165], [8.717, 0.44, 5.967], [3.476, 9.358, 5.841], [0.119, 4.393, 5.684], [10.071, 3.192, 6.678], [8.8, 2.532, 11.316], [9.642, 1.796, 5.966], [0.574, 0.648, 8.466], [2.393, 7.005, 11.008], [5.02, 0.528, 11.636], [4.85, 6.404, 11.742], [8.234, 5.179, 7.58], [8.735, 9.843, 14.526], [5.866, 0.78, 7.468], [6.565, 6.373, 23.024], [10.024, 5.962, 20.947], [4.816, 7.486, 22.733], [4.305, 9.909, 17.002], [6.563, 5.0, 24.496], [4.725, 4.405, 20.405], [1.317, 3.709, 24.124], [6.262, 8.829, 20.432], [3.067, 5.0, 24.495], [6.587, 0.907, 20.862], [8.316, 8.959, 24.12], [1.34, 9.131, 20.618], [1.318, 10.214, 22.538], [1.515, 7.321, 19.65], [8.189, 5.125, 20.36], [8.191, 9.149, 18.488], [3.064, 6.373, 23.022], [3.065, 10.25, 24.496], [10.066, 1.126, 23.02], [10.066, 5.002, 24.497], [3.066, 2.559, 24.551], [6.566, 7.809, 24.549], [1.764, 8.062, 17.739], [1.317, 4.964, 22.54], [4.79, 7.41, 20.066], [4.64, 2.777, 19.136], [1.484, 9.76, 18.809], [3.313, 6.123, 20.964], [6.702, 2.766, 16.965], [8.314, 4.964, 22.541], [8.316, 3.709, 24.124], [8.263, 6.068, 18.636], [10.066, 2.561, 24.548], [3.065, 7.808, 24.547], [4.816, 2.238, 22.734], [10.066, 7.812, 24.548], [2.639, 3.657, 17.346], [0.005, 7.763, 16.952], [6.029, 9.531, 15.9], [8.314, 10.214, 22.536], [8.576, 1.362, 18.983], [4.185, 8.417, 18.331], [0.808, 4.981, 18.413], [3.476, 8.821, 20.796], [8.315, 7.488, 22.733], [9.856, 8.916, 20.732], [6.404, 6.14, 20.923], [4.843, 10.36, 20.428], [2.652, 3.798, 20.225], [4.779, 5.696, 18.938], [8.653, 7.592, 17.51], [6.565, 1.123, 23.024], [6.744, 3.71, 20.027], [10.01, 1.068, 20.868], [10.065, 10.252, 24.49], [1.317, 8.959, 24.12], [4.815, 10.211, 22.539], [1.317, 2.24, 22.733], [8.19, 9.87, 20.331], [1.367, 5.417, 20.328], [4.817, 4.962, 22.538], [6.566, 2.559, 24.55], [6.566, 10.25, 24.495], [4.816, 8.957, 24.122], [3.221, 1.056, 17.349], [8.315, 2.24, 22.732], [3.065, 1.123, 23.024], [6.537, 2.097, 18.74], [1.315, 7.489, 22.732], [2.676, 2.135, 18.991], [10.065, 6.374, 23.024], [4.817, 3.708, 24.122], [6.671, 8.29, 13.796], [4.214, 2.748, 14.357], [1.568, 4.774, 17.079], [7.598, 1.663, 14.73], [3.471, 5.144, 14.252], [6.203, 8.131, 15.276], [8.604, 8.347, 12.159], [9.812, 2.03, 19.675], [3.105, 0.99, 20.675], [7.311, 7.343, 16.013], [0.73, 4.329, 15.915], [5.042, 4.85, 16.613], [1.911, 1.778, 15.293], [4.065, 3.987, 13.535], [0.568, 2.024, 18.806], [4.938, 7.328, 15.313], [2.621, 9.078, 16.254], [5.486, 10.824, 18.512], [9.499, 3.456, 20.102], [2.343, 6.126, 16.836], [3.877, 10.5, 14.208], [2.509, 7.501, 14.296]]}, "run_times": ["melt and quench of 2 cells with the learned potential PET-MAD, 64 runs (166 atoms): 2,567 to 7,205 s each on 4 vCPUs (AMD EPYC, Intel Xeon).", "r²SCAN relaxation, 128 runs (166 atoms): 124 to 1,775 s each on 16 vCPUs (AMD EPYC, Intel Xeon).", "HSE06 single point, 4 runs (166 atoms): 391 to 830 s each on 16 vCPUs (AMD EPYC)."]}